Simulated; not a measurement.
{"formula": "ZrCo2", "space_group": "Fd-3m", "property": "relaxed structure and ground state", "method": {"name": "vdW-DF-cx", "program": "VASP 6.6.1", "in_general": "The crystal is relaxed with density functional theory in VASP, a plane-wave PAW code, using vdW-DF-cx, a nonlocal van der Waals functional, with spin. DFT starts from a learned potential's guess (PET-MAD or PET-OMat) where that lies near the starting structure, and from the starting structure too where the guess goes far. A few collinear magnetic orders are tried wherever a moment survives, and the relaxation keeps the starting symmetry unless such an order lowers it. All this is at 0 K, for perfectly ordered crystals, without zero-point energy, spin–orbit coupling or a Hubbard U. VASP gives the energies, forces and stresses, and our own optimiser moves the atoms and the cell, with the stress corrected for the finite cutoff."}, "values": {"volume_Å3_per_atom": 13.21, "density_g_per_cm3": 8.76, "formation_energy_eV_per_atom": -0.359, "band_gap_eV": 0.0, "magnetic_order": "none"}, "structure": {"origin_choice": 2, "cell": {"a": 6.818}, "sites": [["Zr", "8a", 0.125, 0.125, 0.125], ["Co", "16d", 0.5, 0.5, 0.5]], "relaxed_in": "vdW-DF-cx", "starting_structure": "a measured one from the Crystallography Open Database", "before_relaxation": {"space_group": "Fd-3m", "origin_choice": 2, "cell": {"a": 6.933}, "sites": [["Zr", "8a", 0.125, 0.125, 0.125], ["Co", "16d", 0.5, 0.5, 0.5]]}}, "measured": ["Measured at an unlisted temperature: a = 6.933 Å (Journal of Alloys and Compounds 356, 69, 2003; COD 1532069). The relaxed volume is 4.9% smaller."], "notes_on_the_results": {"notes": ["Relaxed ZrCo₂: space group Fd-3m, 6 atoms in the primitive cell, 13.21 Å³ per atom, 8.76 g/cm³", "Neighbours: Zr has 12 Co at 2.83 Å and 4 Zr at 2.95 Å. Co has 6 Co at 2.41 Å and 6 Zr at 2.83 Å [icosahedron].", "Formation energy: −0.359 eV per atom, from hcp Zr (space group P6_3/mmc) and ferromagnetic hcp Co (space group P6_3/mmc).", "Magnetism: no moments. Weak ones appear on a coarse mesh of k-points, but not on the finest.", "Band gap (vdW-DF-cx): none, so it is a metal. The density of states at the Fermi level, averaged over about 0.1 eV, is 1.28 per eV per atom."]}, "run_times": {"this_calculation": ["VASP, vdW-DF-cx single point, 16 runs: from 39 s (6 atoms, 4×4×4 k-mesh, spin-polarised, light settings) to 7.6 min (12 atoms, 256 k-points, spin-polarised, light settings) on 16 vCPUs (AMD EPYC), summing to 33 min.", "The learned potential PET-OMat, finite-difference Hessian to precondition DFT's relaxation, 2 runs (6 atoms): 7 to 9 s each on 4 vCPUs (AMD EPYC).", "VASP, vdW-DF-cx relaxation, 2 runs (6 atoms, 6×6×6 k-mesh, spin-polarised): 6.5 min (5 steps) and 7.3 min (4 steps) on 16 vCPUs (Intel Xeon).", "VASP, vdW-DF-cx single point with band energies (6 atoms, 8×8×8 k-mesh, bands at 68 k-points): 93 s on 16 vCPUs (Intel Xeon).", "Together these used 13 vCPU-hours."]}}